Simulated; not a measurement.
{"formula": "LaNiIO6", "space_group": "P312", "property": "magnetic ground state among collinear orders", "method": {"name": "r²SCAN", "program": "dft", "known_error": "On insulators without a U in our tests, it told rightly whether a magnet has a net moment or is an antiferromagnet in 124 of 135, missed measured ordered moments by 0.4 μB on average, and gave an order to 9 of 22 that really have none. Its competing phases and elements may have used any of our builds. Put on one zero, their energies agreed within 0.13 meV per atom in nine of ten, but about one magnetic run in fifty ended in another state."}, "notes": ["The moments are spins alone, and a site's is that within a sphere whose radius is about 0.4 of its atom's shortest bond.", "The values with spin–orbit coupling rest on a further run, with no atom moved and the spins started along c. All the others leave it out."], "caution": "Some of these results are doubtful; see the notes after them.", "structure": {"cell": {"a": 5.194, "c": 5.175}, "sites": [["La", "1a", 0, 0, 0], ["Ni", "1d", "1/3", "2/3", 0.5], ["I", "1f", "2/3", "1/3", 0.5], ["O", "6l", 0.3807, 0.024, 0.7078]], "relaxed_in": "r²SCAN", "starting_structure": "a calculated one from the Alexandria database"}, "values": {"magnetic_order": "antiferromagnetic", "kind_of_order_is_decided_in_this_method": true, "net_moment_μB_per_formula_unit": 0.0, "site_moments_μB": {"Ni": [1.65, -1.65], "O": [0.05, -0.05]}, "with_spin_orbit": {"sizes_of_spin_moments_μB": {"Ni": 1.65}}, "without_it_on_the_same_k_points": {"sizes_of_spin_moments_μB": {"Ni": 1.65}}, "list_of_orders": [{"order": "the ground state's order (spins opposed in half of the Ni–Ni pairs at 5.18 Å and 2/3 at 5.19 Å)", "energy_meV_per_magnetic_atom": -1.5}, {"order": "spins opposed in none of the Ni–Ni pairs at 5.18 Å and 2/3 at 5.19 Å", "energy_meV_per_magnetic_atom": -1.5}, {"order": "spins opposed in all of the Ni–Ni pairs at 5.18 Å and 2/3 at 5.19 Å", "energy_meV_per_magnetic_atom": -1.5}, {"order": "spins opposed in all of the Ni–Ni pairs at 5.18 Å and none at 5.19 Å", "energy_meV_per_magnetic_atom": 0.0}, {"order": "parallel spins", "energy_meV_per_magnetic_atom": 0}]}, "ground_state": {"method": "r²SCAN", "program": "dft", "energy_above_hull_meV_per_atom": 0}, "notes_on_the_results": {"notes": ["By their coarse meshes of k-points, the list's energies can be several meV off.", "Spins are opposed in half of the Ni–Ni pairs at 5.18 Å and in 2/3 at 5.19 Å. The spins form (1 1 −1) layers 2.3 Å apart, two up and two down.", "This is the lowest state found from six collinear starts. The list's distances and energies, per Ni, are from rougher runs with fewer k-points, on the structure relaxed from parallel spins. With the full k-points, and relaxed only where that promised a gain, this state lies 1.5 meV per Ni below parallel spins. Relaxing this order promised next to no gain, so its structure is the one to which the parallel start relaxed. The list leaves out the state without moments, which lies at +1780.", "Without a U, the gap in r²SCAN of a compound with moments on an open d shell can be several times too narrow."]}}